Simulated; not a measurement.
{"formula": "C12H20Cl8N2Ni3O2", "space_group": "P-1", "property": "Bader charges", "method": {"name": "r²SCAN+rVV10, with Bader's analysis of the density", "program": "our DFT code", "known_error": "In our tests on over 100 crystals, our DFT code's and VASP's mean charges of an element differed by 0.01 e in the median, and by about 0.3 e at most, in perchlorates, where our DFT code's match a calculation with all the electrons."}, "notes": ["Sites are numbered by element in the order of the structure's list, and are given only where an element's atoms differ by 0.05 e or more.", "A Bader charge is not an oxidation state: in a salt it's usually smaller, and in an alloy it also counts how the atoms share the space.", "Our own script averages the atoms' charges, and gives any maximum of the density on a bond between two like atoms of a non-metal or metalloid to those atoms.", "The remaining notes are on the crystal's structure and ground state.", "Without a U, the gap in r²SCAN+rVV10 of a compound with moments on an open d shell can be several times too narrow.", "r²SCAN+rVV10 can choose the wrong magnetic order, or give one to a crystal that really has none."], "values": {"mean_charges_e": {"N": -1.36, "H": 0.24, "Ni": 1.15, "C": 0.16, "O": -1.19, "Cl": -0.65}, "charges_of_unlike_sites_e": {"H1": 0.51, "H2": 0.11, "H3": 0.13, "H4": 0.15, "H5": 0.61, "H6": 0.17, "H7": 0.62, "H8": 0.07, "H9": 0.05, "H10": 0.04, "C1": -0.02, "C2": 0.02, "C3": 0.47, "C4": 0.49, "C5": 0.04, "C6": -0.02}, "mean_basin_volumes_Å3": {"N": 13.5, "H": 5.0, "Ni": 9.9, "C": 10.5, "O": 15.7, "Cl": 28.0}}, "structure": {"cell": {"a": 7.533, "b": 8.318, "c": 9.391, "alpha": 85.69, "beta": 83.35, "gamma": 69.54}, "sites": [["N", "2i", 0.0603, 0.2892, 0.3056], ["H", "2i", 0.0513, 0.288, 0.1972], ["H", "2i", 0.0882, 0.2765, 0.7064], ["H", "2i", 0.2207, 0.6639, 0.3888], ["H", "2i", 0.2293, 0.6565, 0.6603], ["H", "2i", 0.2663, 0.3522, 0.9691], ["H", "2i", 0.3503, 0.2294, 0.2713], ["H", "2i", 0.353, 0.1543, 0.9559], ["H", "2i", 0.4635, 0.121, 0.6389], ["H", "2i", 0.4436, 0.3341, 0.5945], ["H", "2i", 0.4473, 0.8249, 0.5348], ["Ni", "1a", 0, 0, 0], ["Ni", "2i", 0.3804, 0.7162, 1.0028], ["C", "2i", 0.0819, 0.2805, 0.5913], ["C", "2i", 0.0929, 0.686, 0.4614], ["C", "2i", 0.1011, 0.6816, 0.6077], ["C", "2i", 0.2314, 0.2541, 0.3529], ["C", "2i", 0.2484, 0.2506, 0.4984], ["C", "2i", 0.438, 0.2176, 0.5511], ["O", "2i", 0.3611, 0.2499, 0.0057], ["Cl", "2i", 0.0712, 0.6878, 0.0058], ["Cl", "2i", 0.2263, 0.9282, 0.1737], ["Cl", "2i", 0.2743, 0.9505, 0.8292], ["Cl", "2i", 0.485, 0.4907, 0.1775]], "relaxed_in": "r²SCAN+rVV10", "starting_structure": "a measured one from the Crystallography Open Database"}, "ground_state": {"method": "r²SCAN+rVV10", "program": "our DFT code", "energy_above_hull_meV_per_atom": 107, "magnetic_order": "antiferromagnetic"}, "run_times": {"this_property": ["Our DFT code, r²SCAN+rVV10 single point with Bader charges (94 atoms, 40 k-points, spin-polarised): 5.1 min on 16 vCPUs (AMD EPYC)."]}}